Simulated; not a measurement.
{"formula": "NdPO4", "space_group": "P2_1/c", "property": "relaxed structure and ground state", "method": {"name": "PBE", "program": "our DFT code", "in_general": "The crystal is relaxed with density functional theory in our DFT code, a plane-wave PAW code, using PBE, a GGA functional, with spin. DFT starts from a learned potential's guess (PET-MAD or PET-OMat) where that lies near the starting structure, and from the starting structure too where the guess goes far. A few collinear magnetic orders are tried wherever a moment survives, and the relaxation keeps the starting symmetry unless such an order lowers it. All this is at 0 K, for perfectly ordered crystals, without zero-point energy, spin–orbit coupling, a Hubbard U or long-range dispersion forces.", "caveats": ["Holding 4f in the core can leave false steps in formation energy against La and Lu, which keep it in the valence. We haven't measured them in PBE. A frozen 4f shell overstates the lanthanides' contraction. In our r²SCAN tests against measured cells, insulators' volumes were typically 2% too large with Pr or Nd and 1 to 2% too small with Dy to Tm, against 0.5% too large with Y, La or Lu.", "Our PAW files hold the 4f electrons of Nd in the core, as those of a trivalent ion, so its 4f moments and levels are left out unless a method treats that shell by name."]}, "notes": ["Nd is calculated as trivalent, with its 4f electrons held in the core, so their moment and levels are left out. Its PAW file is pslibrary's, regenerated by Quantum ESPRESSO 7.5's atomic code with an added f projector that was set by agreement with VASP.", "Holding 4f in the core can leave false steps in formation energy against La and Lu, which keep it in the valence. We haven't measured them in PBE. A frozen 4f shell overstates the lanthanides' contraction. In our r²SCAN tests against measured cells, insulators' volumes were typically 2% too large with Pr or Nd and 1 to 2% too small with Dy to Tm, against 0.5% too large with Y, La or Lu."], "structure": {"cell": {"a": 6.455, "b": 7.053, "c": 8.209, "beta": 125.76}, "sites": [["Nd", "4e", 0.1878, 0.1567, 0.2848], ["P", "4e", 0.3079, 0.6607, 0.1973], ["O", "4e", 0.1166, 0.669, 0.6183], ["O", "4e", 0.1875, 0.5041, 0.2504], ["O", "4e", 0.3388, 0.6012, 0.0301], ["O", "4e", 0.4156, 0.2105, 0.125]], "relaxed_in": "PBE", "starting_structure": "a measured one from the Crystallography Open Database", "before_relaxation": {"space_group": "P2_1/c", "cell": {"a": 6.405, "b": 6.95, "c": 8.123, "beta": 126.33}, "sites": [["Nd", "4e", 0.1823, 0.1581, 0.2818], ["P", "4e", 0.309, 0.6626, 0.1963], ["O", "4e", 0.1172, 0.6669, 0.6185], ["O", "4e", 0.1928, 0.5046, 0.2498], ["O", "4e", 0.3326, 0.604, 0.0253], ["O", "4e", 0.4122, 0.2153, 0.1249]]}}, "values": {"volume_Å3_per_atom": 12.64, "density_g_per_cm3": 5.24, "formation_energy_eV_per_atom": -2.958, "band_gap_eV": 5.68, "least_direct_gap_eV": 5.72, "magnetic_order_without_4f_moments": "none"}, "measured": ["Measured at an unlisted temperature: a = 6.405 Å, b = 6.950 Å, c = 8.123 Å and β = 126.33° (Ni et al., American Mineralogist 80, 21, 1995; COD 9001650). The relaxed volume is 4.1% larger. In the measured cell, the relaxed fractional coordinates put every atom within 0.05 Å of its measured place."], "notes_on_the_results": {"notes": ["Relaxed NdPO₄: space group P2_1/c, 24 atoms in the primitive cell, 12.64 Å³ per atom, 5.24 g/cm³", "Neighbours: Nd has 9 O at 2.45 to 2.80 Å [1 more O at 3.30 Å]. P has 4 O (2 at 1.55, 1 at 1.56 and 1 at 1.57 Å). O1 has 1 P at 1.57 Å and 3 Nd (1 at 2.57, 1 at 2.69 and 1 at 2.80 Å). O2 has 1 P at 1.55 Å and 2 Nd at 2.47 and 2.51 Å. O3 has 1 P at 1.56 Å and 2 Nd at 2.45 and 2.52 Å. O4 has 1 P at 1.55 Å and 2 Nd at 2.46 and 2.51 Å.", "Formation energy: −2.958 eV per atom, from double hcp Nd (space group P6_3/mmc), black P (space group Cmce; measured enthalpies start from red P or else from white P, which lies higher) and O₂ molecules.", "Magnetism: no moments survive from a start with parallel spins. Nd's 4f moment is left out, since its 4f electrons are held in the core.", "Band gap (PBE): 5.68 eV, indirect, from the zone-boundary point k = (0.5, 0, 0) to Γ. The least direct gap is 5.72 eV, at Γ. Here k is in the reciprocal axes of the conventional cell."]}, "run_times": {"this_calculation": ["The learned potential PET-OMat, first guess at the structure, which DFT may not use (24 atoms): 10 s on 4 vCPUs (Intel Xeon).", "Our DFT code, PBE single point, 2 runs (24 atoms): 22 s (36 k-points, spin-polarised) and 26 s (126 k-points) on 4 vCPUs (AMD EPYC).", "Our DFT code, PBE relaxation (24 atoms, 36 k-points, 7 steps): 16 s on 16 vCPUs (AMD EPYC).", "Our DFT code, PBE single point with band energies (24 atoms, 36 k-points, bands at 89 k-points): 16 s on 16 vCPUs (Intel Xeon).", "Our DFT code, PBE single point with band energies (24 atoms, 36 k-points, bands at 21 k-points): 16 s on 4 vCPUs (AMD EPYC).", "Together these used 13 vCPU-minutes."]}}